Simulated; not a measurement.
{"formula": "Sc5Fe2Au", "space_group": "I4/mcm", "property": "magnetocrystalline anisotropy and orbital moments", "method": {"name": "r²SCAN with spin–orbit coupling, in the projected form, by second variation, summed by tetrahedra, without the spins' canting", "program": "dft", "known_error": "On 20 ferromagnetic metals in our tests, given their measured structures and orders, it had the measured easy direction for 16 and the anisotropy constant within a factor of two for 10, but another order can reverse its sign. r²SCAN has no unique form for spins that can tilt. On 60 random magnets with small cells, in the DFT code but with smearing, older PAW data and coarser k-meshes, the spin–orbit part in its multicollinear form, which we trust less, differed from the projected form's by a median of 21%, and had the other sign for 6."}, "notes": ["With so heavy an element, second variation can be a third off a self-consistent result.", "The anisotropy is for 0 K, and includes the dipolar energy. We haven't tested the orbital moments against measurements.", "An element's sites are numbered as they come in the structure.", "The remaining notes are on the crystal's structure and ground state.", "r²SCAN puts the magnetic metals Cr, Fe and Co too low in energy beside many of their compounds, so one that has been made can seem unstable, most of all where that element is among its competing phases.", "r²SCAN can give a metal moments that are too large, or that the real one lacks, and can choose the wrong order."], "values": {"anisotropy_constant_MJ_per_m3": -2.32, "anisotropy_energy_meV_per_magnetic_atom": -1.2, "easy_plane_at_right_angles_to": "c", "direction_is_clear_of_the_k_point_error": true, "spin_magnetisation_T": 0.12, "orbital_moments_μB": {"spins along c": {"Sc1": -0.006, "Sc2": 0.008, "Fe": 0.039, "Au": 0.019}, "spins along a": {"Sc1": -0.003, "Sc2": 0.004, "Fe": 0.049, "Au": 0.019}}}, "structure": {"cell": {"a": 6.868, "c": 13.468}, "sites": [["Sc", "4c", 0, 0, 0], ["Sc", "16l", 0.1743, 0.6743, 0.1427], ["Fe", "8h", 0.3847, 0.8847, 0], ["Au", "4a", 0, 0, 0.25]], "relaxed_in": "r²SCAN", "starting_structure": "a guess, made by putting other elements into a known structure and scaling its cell"}, "ground_state": {"method": "r²SCAN", "program": "dft", "energy_above_hull_meV_per_atom": 89, "magnetic_order": "ferromagnetic"}, "notes_on_the_results": {"notes": ["Spin–orbit coupling is added to the collinear state by second variation. In r²SCAN the spin moments within atomic spheres are Sc1 −0.33, Sc2 −0.30, Fe 2.24 μB. The magnetic atoms are taken to be those of Fe.", "The spins lie in the plane at right angles to c. Along c they cost 1.15 meV per magnetic atom more, so K = −2.32 MJ/m³, to within about 0.34 from the k-points and how they are summed.", "In meV per magnetic atom, the energy along a less that along c is made of −0.78 from spin–orbit coupling in second variation with smearing, −0.34 from removing the smearing and −0.03 from the dipolar fields between the atoms (without a sample's shape). Half the change in each element's spin–orbit energy is Sc +0.05, Fe −0.02, Au −0.77. That splits what two elements cause together equally between them, and would add up to the first part if second order were exact.", "Orbital moments are means over a site's atoms, projected on orthogonalised (Löwdin) atomic orbitals, in second variation, and positive where parallel to the atom's spin.", "The anisotropy field 2|K|/M would be 49.2 T, but no field, magnetic hardness or energy product is given as a value where μ₀M is under 0.2 T.", "The dipolar part is summed over the spin density of the run without spin–orbit coupling. It leaves out each atom's field on itself, taking an atom to be all the points that lie nearest to it. With touching spheres as the atoms, it would be −0.04 meV per magnetic atom, in place of −0.03.", "In its projected form, r²SCAN sees the spin density only along the direction that is being tested, so a tilt of the spins away from that direction has no exchange field. Symmetry lets the spins cant when they lie along some of these directions. The projected form leaves out the energy of that canting, which can exceed the whole anisotropy, and reverse its sign.", "The finest k-mesh has 3,969 points. The directions' energies are summed on it by tetrahedra, which have no smearing but converge more slowly with the k-mesh. The density, the spin and orbital moments and the elements' shares have a Gaussian smearing of 0.1 eV. The PAW data and the cutoff, of 561 eV, are the defaults of the DFT code."]}, "run_times": {"this_property": ["r²SCAN single point (16 atoms, 147 k-points, spin-polarised): 44 s on 8 vCPUs (Intel Xeon).", "NumPy and SciPy, dipolar sum over the spin density: 11 s on 8 vCPUs (Intel Xeon).", "r²SCAN single point with force-theorem magnetic anisotropy, continued from the converged state, 2 runs (16 atoms, 147 k-points, spin-polarised): 4.7 min (1,176-point k-mesh for the non-self-consistent bands) and 9.2 min (3,969-point k-mesh for the non-self-consistent bands) on 8 vCPUs (Intel Xeon).", "Together these used 2.0 vCPU-hours."]}}